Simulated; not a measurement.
{"formula": "Sc2Zn3Sn", "space_group": "Fmmm", "property": "relaxed structure and formation energy", "method": {"name": "r²SCAN", "program": "dft", "known_error": "On alloys and other crystals with few anions or none in our tests, it missed measured formation enthalpies by 0.05 eV per atom and volumes by 1.5% on average. Its competing phases and elements may have used any of our builds. Put on one zero, their energies agreed within 0.13 meV per atom in nine of ten, but about one magnetic run in fifty ended in another state."}, "notes": ["A learned potential took the relaxation's first steps, and DFT finished it. No distortion of lower symmetry was looked for, except any that an order of spins or orbitals brings, so the crystal may be unstable against one.", "The values with spin–orbit coupling rest on a further run, with no atom moved and the spins started along c. All the others leave it out.", "The hull is built from a list of measured and predicted phases of these elements, in the same method. Most of those were relaxed by a learned potential and then loosely by DFT, which in a few left the potential's cell as it was.", "In our tests the cohesive energies of 22 transition metals missed by 0.4 eV per atom on average, and a compound carries its elements' errors in proportion.", "The states at the Fermi level are averaged over about 0.1 eV.", "A label such as Sc1 counts that element's sites, in the structure's order.", "The formation energy is relative to hcp Sc (ferromagnetic in r²SCAN, unlike the real metal; the moments lower that metal by about 40 meV per Sc atom), hcp Zn and grey Sn.", "Our list of phases has no other structure of this formula, so none was compared.", "r²SCAN puts grey tin, the reference for Sn, about 0.1 eV per atom too far below white tin, the metal (against the real difference in Mehl et al., arXiv:2010.07168). So a metal's formation energy can be about 0.1 eV too high for each Sn atom, as our fit to measured intermetallics also finds, with a wide scatter. That changes its energy above the hull only where elemental Sn is a competing phase."], "caution": "Some of these results are doubtful; see the notes after them.", "structure": {"cell": {"a": 6.562, "b": 8.847, "c": 15.315}, "sites": [["Sc", "8f", 0.25, 0.25, 0.25], ["Sc", "8g", 0.2439, 0, 0], ["Zn", "8i", 0, 0, 0.1606], ["Zn", "16m", 0, 0.2419, 0.0796], ["Sn", "8i", 0, 0, 0.3345]], "relaxed_in": "r²SCAN", "before_relaxation": {"source": "a calculated one from the Alexandria database", "space_group": "Fmmm", "cell": {"a": 6.54, "b": 8.961, "c": 15.473}, "sites": [["Sc", "8f", 0.25, 0.25, 0.25], ["Sc", "8g", 0.2447, 0, 0], ["Zn", "8i", 0, 0, 0.1606], ["Zn", "16m", 0, 0.2419, 0.0798], ["Sn", "8i", 0, 0, 0.3345]]}}, "values": {"formation_energy_eV_per_atom": -0.46, "energy_above_hull_meV_per_atom": 12, "cohesive_energy_eV_per_atom": 3.08, "band_gap_eV": 0.0, "states_at_fermi_level_per_eV_per_atom": 0.53, "unenhanced_sommerfeld_coefficient_mJ_per_K2_per_mol_of_atoms": 1.24, "density_g_per_cm3": 6.05, "volume_Å3_per_atom": 18.52, "magnetic_order": "ferromagnetic", "kind_of_order_is_decided_in_this_method": true, "net_moment_μB_per_formula_unit": 0.34, "formation_energy_with_spin_orbit_eV_per_atom": -0.461, "band_gap_with_spin_orbit_eV": 0.0, "states_at_fermi_level_with_spin_orbit_per_eV_per_atom": 0.52, "dimensions_of_bonding": 3, "is_polar": false, "nearest_neighbours_Å": {"Zn–Zn": 2.44, "Zn–Sn": 2.64, "Sc–Zn": 2.93, "Sc–Sn": 3.04}, "neighbours": {"Sc1": "4 Sn at 3.04 Å, 8 Zn at 3.08 Å and 2 Sc at 3.28 Å", "Sc2": "10 Zn (2 at 2.93, 4 at 2.94 and 4 at 3.09 Å), 2 Sn at 3.04 Å and 2 Sc at 3.20 and 3.36 Å", "Zn1": "2 Zn at 2.47 Å, 3 Sn (1 at 2.66 and 2 at 3.28 Å) and 6 Sc (2 at 2.93 and 4 at 3.08 Å)", "Zn2": "2 Zn at 2.44 and 2.47 Å, 1 Sn at 2.64 Å and 6 Sc (2 at 2.94, 2 at 3.08 and 2 at 3.09 Å)", "Sn": "5 Zn (2 at 2.64, 1 at 2.66 and 2 at 3.28 Å) and 6 Sc at 3.04 Å"}, "lowest_mixture_of_other_formulas": [{"formula": "ScZn3", "space_group": "Pnma", "share_of_atoms": 0.583, "formation_energy_eV_per_atom": -0.359, "structure_is_by_analogy": true}, {"formula": "Sc6Sn5", "space_group": "Ibam", "share_of_atoms": 0.229, "formation_energy_eV_per_atom": -0.729, "structure_is_from": "the Materials Project"}, {"formula": "ScZnSn", "space_group": "P6_3/mmc", "share_of_atoms": 0.188, "formation_energy_eV_per_atom": -0.508, "structure_is_by_analogy": true}], "energy_above_that_mixture_meV_per_atom": 12}, "notes_on_the_results": {"notes": ["The relaxed crystal is itself among the listed phases, one from Alexandria.", "DFT often gives a metal weak moments that the real one lacks, so this one's may not be real."]}, "run_times": {"relaxation_and_ground_state": ["The learned potential PET-MAD, first guess at the structure, which DFT may not use (12 atoms): 13 s on 4 vCPUs (AMD EPYC).", "r²SCAN single point, 3 runs (12 atoms): from 15 s (189 k-points, light settings) to 27 s (384 k-points) on 4 vCPUs (AMD EPYC), summing to 58 s.", "r²SCAN single point, 9 runs (spin-polarised): from 9 s to 45 s (both of those: 12 atoms, 189 k-points, light settings) on 16 vCPUs (AMD EPYC), summing to 2.7 min.", "r²SCAN relaxation, 2 runs (12 atoms): 16 s (384 k-points, 3 steps) and 17 s (189 k-points, spin-polarised, 4 steps) on 16 vCPUs (AMD EPYC).", "r²SCAN single point with band energies (12 atoms, 384 k-points, bands at 183 k-points, spin-polarised): 50 s on 16 vCPUs (AMD EPYC).", "r²SCAN single point with density of states (12 atoms, 96 k-points, 768-point k-mesh for the density of states, spin-polarised): 23 s on 16 vCPUs (AMD EPYC).", "r²SCAN+SOC single point with density of states (12 atoms, 96 k-points, 768-point k-mesh for the density of states): 66 s on 16 vCPUs (AMD EPYC).", "Together these used 94 vCPU-minutes."]}}